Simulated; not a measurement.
{"formula": "CuNbN2", "space_group": "R-3m", "property": "band gap under pressure", "method": {"name": "r²SCAN, from cells of slightly less and more volume with the shape and atoms relaxed, at 0 K", "program": "dft", "known_error": "In our tests of r²SCAN on nine mostly stiff crystals without moments, the gap's dE/d ln V was on average 1.0 eV from the measured one and its dE/dP 7 meV per GPa, though a soft crystal's error per GPa can be many times that."}, "caution": "The crystal's structure or ground state is in some doubt; see the notes after the results.", "values": {"gap_slope_with_pressure_meV_per_GPa": -6.8, "gap_slope_with_log_volume_eV": 1.41, "least_direct_gap_slope_with_log_volume_eV": 1.22, "hydrostatic_bulk_modulus_GPa": 208}, "structure": {"cell": {"a": 3.145, "c": 17.35}, "sites": [["Cu", "3a", 0, 0, 0], ["Nb", "3b", 0, 0, 0.5], ["N", "6c", 0, 0, 0.1058]], "relaxed_in": "r²SCAN", "starting_structure": "a calculated one from the Materials Cloud three-dimensional crystals database, as copied in the data set Massive Atomic Diversity"}, "ground_state": {"method": "r²SCAN", "program": "dft", "energy_above_hull_meV_per_atom": 137, "band_gap_eV": 0.46, "magnetic_order": "none"}, "notes_on_the_results": {"notes": ["With 2% less and more volume (steps of 0.02 in ln V), and the shape and atoms relaxed, the pressure changes by +4.33 and −4.00 GPa, which is a bulk modulus of 208 GPa. Each 1% of volume changes a by 0.39% and c by 0.22%.", "The r²SCAN gap changes by −30 meV when squeezed and by +27 meV when stretched, so dE/d ln V is 1.41 eV and dE/dP is −6.8 meV per GPa.", "The least direct gap changes by −26 meV when squeezed and by +23 meV when stretched, so its dE/d ln V is 1.22 eV and its dE/dP is −5.9 meV per GPa.", "The remaining notes are on the crystal's structure and ground state.", "In r²SCAN, a gap as narrow as this crystal's is often half the real one, or less."]}, "run_times": {"this_property": ["r²SCAN relaxation in a fixed cell, 5 runs (4 atoms, 864 k-points): from 10 s (2 steps) to 14 s (3 steps) on 4 vCPUs (AMD EPYC), summing to 57 s.", "r²SCAN single point with band energies, 3 runs (4 atoms, 500 k-points): from 7 s (bands at 50 k-points) to 8 s (bands at 59 k-points) on 4 vCPUs (AMD EPYC), summing to 23 s.", "Together these used 5.3 vCPU-minutes."]}}